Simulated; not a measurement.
{"material": "AlN with Mg on 8.33% of the cation sites and Si on 8.33% of the cation sites, as a (0001) film at -3% biaxial strain", "wanted": "its permittivity, stiffness and piezoelectric constants", "series": ["AlN with 4 Mg on cation sites and 4 X on cation sites, in a cell of 48 formula units, as a film at -3% strain: the element X changes", "AlN with 4 Mg on cation sites and 4 Si on cation sites, in a cell of 48 formula units, as a film: the strain changes", "AlN with 4 X on cation sites and 4 Si on cation sites, in a cell of 48 formula units, as a film at -3% strain: the element X changes", "AlN with n Mg on cation sites and n Si on cation sites, in a cell of 48 formula units, as a film at -3% strain: the number n changes"], "method": "Plane-wave PAW DFT in our DFT code, at 0 K, in a neutral periodic cell of 48 formula units, Al40Mg4Si4N48, with a smooth cutoff centred at 570 eV (510 in HSE06). Structures were searched with the learned potential PET-MAD, and relaxed on the forces of r²SCAN+rVV10. The cations are in one fixed quasi-random arrangement. The film is a bulk cell with no surfaces, whose plane is held at this strain from the same composition's stress-free wurtzite phase (positive is tensile). Its height is free. Values in r²SCAN, PBEsol and LDA are each relaxed again in that functional, on its own lattice. Gaps are between the last filled and the first empty level on four k-points that include Γ, after a search for lower electronic states, and HSE06's are on the r²SCAN+rVV10 structures. Optical permittivities and Born charges are by perturbation theory, on k-points that our DFT code refines. The ions' harmonic response, the stiffness and the Berry phases are by finite differences on the k-point (¼, ¼, ¼).", "definitions": "Permittivities are relative and at fixed strain, stiffnesses are at fixed field, and piezoelectric constants are the proper ones. All are those of one domain, with no part from moving walls, hopping defects or a change of phase. Axis 3 is c, from a cation to the anion that it bonds along c, and the tensors are averaged about it. d33f = e33/C33 and e31f = e31 − e33·C13/C33 are a clamped film's, kt² = e33²/(e33² + ε₀·ε33·C33), and the sound speed is the longitudinal one at open circuit. Stiffnesses are the slopes of the stress in the strained state, and C13 is that of σ3. The effective polar frequency is that at which one vibration with all the Born charges' strength would give the ions' part of the permittivity. The shifts are means along axis 3, for a field or a strain along it, and linearity is tested only there. Coordinations are Hoppe's effective ones.", "known_errors": ["Mean errors of r²SCAN+rVV10 against measurements at room temperature, with marks that were set beforehand: undoped wurtzites' stiffness, 5% on 15 values (mark 10%); undoped wurtzites' piezoelectric constants, 17% on 6 values (mark 20%); undoped wurtzites' static permittivity, 8% on 5 values (mark 15%); AlScN's stiffness, 5% on 14 values (mark 10%) and 8% on 6 changes with doping (mark 50%); AlScN's piezoelectric constants e, 10% on 11 values (mark 20%) and 22% on 2 changes with doping (mark 50%); AlScN's piezoelectric constants d, 13% on 7 values (mark 30%); d33 in wurtzite alloys other than AlScN, 57% on 4 values (mark 30%), which misses; their gain in d33, 37% on 6 changes with doping (mark 50%); AlN alloys' coupling, 36% on 7 values (mark 30%) and 65% on 2 changes with doping (mark 50%), which misses; AlN alloys' sound speed, 6% on 5 values (mark 7%) and 20% on 3 changes with doping (mark 50%); AlN alloys' static permittivity, 19% on 8 values (mark 20%); wurtzites' optical permittivity, 12% on 11 values (mark 10%) and 37% on 5 changes with doping (mark 50%), which misses.", "For AlN and its alloys alone, the sizes were off by these amounts: static permittivity −35 to +15% (9 values); constants e −13 to +24% (14 values); constants d −22 to +28% (9 values); coupling −4 to +94% (7 values); stiffness −16 to +14% (19 values); optical permittivity −6 to −3% (3 values).", "Most alloys' measured values are films' or resonators', and laboratories differ by up to about half, so that error may not all be the method's. Strained films, GaN's piezoelectric constants and hosts other than AlN, GaN and ZnO weren't checked against measurements.", "Against denser k-meshes, in three alloys, the semilocal permittivities, stiffnesses and e33 moved by 0.2% at most, and the shears' e by under 2%.", "In 8 polar cells VASP, along our DFT code's patterns of shifts, differed on average by 12.6% in the ions' part of ε33, 1.2% in e33 and 0.3% in C33.", "In 12 nitride alloys, the standard deviation between two or three quasi-random arrangements was 0 to 8% in e33, 1 to 12% in d33f and 0 to 5% in ε33."], "phases": {"wurtzite": {"static_permittivity_33": {"r²SCAN+rVV10": 8.84, "r²SCAN": 8.87, "PBEsol": 9.45, "LDA": 9.2}, "static_permittivity_11": {"r²SCAN+rVV10": 7.51, "r²SCAN": 7.52, "PBEsol": 8.04, "LDA": 7.85}, "optical_permittivity_33": {"r²SCAN+rVV10": 4.43, "r²SCAN": 4.41, "PBEsol": 4.83, "LDA": 4.73}, "optical_permittivity_11": {"r²SCAN+rVV10": 4.15, "r²SCAN": 4.14, "PBEsol": 4.51, "LDA": 4.42}, "e33_C_per_m2": {"r²SCAN+rVV10": 0.98, "r²SCAN": 0.94, "PBEsol": 1.04, "LDA": 1.11}, "e31_C_per_m2": {"r²SCAN+rVV10": -0.77, "r²SCAN": -0.75, "PBEsol": -0.8, "LDA": -0.82}, "e15_C_per_m2": {"r²SCAN+rVV10": -0.54, "r²SCAN": -0.53, "PBEsol": -0.57, "LDA": -0.59}, "d33f_pm_per_V": {"r²SCAN+rVV10": 2.19, "r²SCAN": 2.1, "PBEsol": 2.5, "LDA": 2.53}, "e31f_C_per_m2": {"r²SCAN+rVV10": -1.01, "r²SCAN": -0.98, "PBEsol": -1.07, "LDA": -1.12}, "thickness_coupling_kt2_percent": {"r²SCAN+rVV10": 2.7, "r²SCAN": 2.5, "PBEsol": 3.0, "LDA": 3.3}, "C33_GPa": {"r²SCAN+rVV10": 449, "r²SCAN": 446, "PBEsol": 417, "LDA": 438}, "C11_GPa": {"r²SCAN+rVV10": 450, "r²SCAN": 449, "PBEsol": 416, "LDA": 435}, "C12_GPa": {"r²SCAN+rVV10": 183, "r²SCAN": 180, "PBEsol": 175, "LDA": 184}, "C13_GPa": {"r²SCAN+rVV10": 111, "r²SCAN": 109, "PBEsol": 110, "LDA": 117}, "C44_GPa": {"r²SCAN+rVV10": 104, "r²SCAN": 105, "PBEsol": 92, "LDA": 96}, "sound_speed_along_c_km_per_s": {"r²SCAN+rVV10": 11.64, "r²SCAN": 11.62, "PBEsol": 11.3, "LDA": 11.46}, "gap_eV": {"r²SCAN+rVV10": 4.46, "r²SCAN": 4.47, "PBEsol": 3.71, "LDA": 3.91, "HSE06": 5.25}, "lattice_constants_A": {"r²SCAN+rVV10": [3.016, 5.065], "r²SCAN": [3.019, 5.07], "PBEsol": [3.025, 5.081], "LDA": [3.001, 5.041]}, "what_explains_them_in_r²SCAN+rVV10": {"c_over_a": 1.679, "mean_u": 0.3734, "least_and_most_buckling_of_a_column_A": [0.56, 0.72], "volume_per_cation_site_A3": 19.95, "density_g_per_cm3": 3.401, "by_element": {"Al": {"coordination": 3.9, "bond_A": 1.857, "bader_charge_e": 2.5, "born_charge_11_33_e": [2.53, 2.67], "shift_against_N_pm_per_MV_per_cm": 0.19, "shift_against_N_pm_per_percent_of_strain": 0.71}, "Mg": {"coordination": 4.0, "bond_A": 1.989, "bader_charge_e": 1.69, "born_charge_11_33_e": [1.81, 1.92], "shift_against_N_pm_per_MV_per_cm": 0.17, "shift_against_N_pm_per_percent_of_strain": 0.95}, "Si": {"coordination": 4.0, "bond_A": 1.758, "bader_charge_e": 3.16, "born_charge_11_33_e": [3.08, 3.22], "shift_against_N_pm_per_MV_per_cm": 0.14, "shift_against_N_pm_per_percent_of_strain": 0.67}, "N": {"coordination": 3.8, "bond_A": 1.853, "bader_charge_e": -2.49, "born_charge_11_33_e": [-2.52, -2.65]}}, "mean_stress_in_the_plane_GPa": -15.8, "effective_polar_frequency_11_33_per_cm": [712, 655], "ions'_part_of_the_permittivity_33": {"linear": 4.41, "between fields of ±1 MV/cm": 4.41}, "with_the_ions_clamped": {"e33_C_per_m2": -0.55, "C33_GPa": 537}, "ions'_part_of_e33_C_per_m2": {"linear": 1.54, "between strains of ±0.5%": 1.54}}}}, "changes": {"from": "AlN with Mg on 8.33% of the cation sites and Si on 8.33% of the cation sites, as a (0001) film at 0% biaxial strain", "the wurtzite phase's static permittivity along c": {"r²SCAN+rVV10": -0.47, "r²SCAN": -0.47, "PBEsol": -0.54, "LDA": -0.53, "methods_agree_on_the_sign": "yes"}, "the wurtzite phase's e33, in C/m²": {"r²SCAN+rVV10": -0.51, "r²SCAN": -0.5, "PBEsol": -0.53, "LDA": -0.53, "methods_agree_on_the_sign": "yes"}, "the wurtzite phase's d33 with its plane clamped, in pm/V": {"r²SCAN+rVV10": -1.92, "r²SCAN": -1.87, "PBEsol": -2.2, "LDA": -2.15, "methods_agree_on_the_sign": "yes"}, "the wurtzite phase's thickness coupling kt², in %": {"r²SCAN+rVV10": -4.2, "r²SCAN": -4.0, "PBEsol": -4.7, "LDA": -4.9, "methods_agree_on_the_sign": "yes"}, "the wurtzite phase's C33, in GPa": {"r²SCAN+rVV10": 86, "r²SCAN": 84, "PBEsol": 83, "LDA": 89, "methods_agree_on_the_sign": "yes"}}, "r²SCAN+rVV10_structure_of_the_wurtzite_phase": {"cell_A": [[9.048, 0.0, 0.0], [0.0, 10.447, 0.0], [0.0, 0.0, 10.13]], "fractional_positions": {"Al": "0.9988 0.9992 0.9982; 0.1676 0.2493 0.9974; 0.0009 0.1663 0.2497; 0.1651 0.4138 0.2517; 0.0019 0.9996 0.5007; 0.1690 0.2489 0.5017; 0.9992 0.1672 0.7499; 0.1683 0.4164 0.7456; 0.0012 0.4990 0.9967; 0.1687 0.7501 0.9987; 0.9987 0.6658 0.2537; 0.1675 0.9181 0.2510; 0.0000 0.5011 0.5035; 0.1621 0.7519 0.5020; 0.0004 0.6679 0.7502; 0.1651 0.9168 0.7519; 0.3349 0.9981 0.9955; 0.5012 0.2512 0.9993; 0.3337 0.1658 0.2487; 0.4986 0.4157 0.2498; 0.4963 0.2490 0.5019; 0.3351 0.1642 0.7509; 0.3323 0.5006 0.0019; 0.4992 0.7475 0.9957; 0.5020 0.9192 0.2524; 0.5025 0.7514 0.4995; 0.5004 0.9153 0.7506; 0.8318 0.2520 0.9960; 0.6643 0.1667 0.2526; 0.6645 0.9998 0.5011; 0.8332 0.2478 0.5006; 0.6650 0.1675 0.7485; 0.8329 0.4175 0.7492; 0.6677 0.5005 0.9971; 0.8331 0.7510 0.9957; 0.8313 0.9194 0.2548; 0.6665 0.5003 0.5003; 0.8346 0.7522 0.5025; 0.6683 0.6676 0.7472; 0.8347 0.9173 0.7493", "Mg": "0.3328 0.0006 0.5034; 0.4994 0.4173 0.7506; 0.3337 0.6681 0.7497; 0.6674 0.0012 0.9977", "Si": "0.3329 0.6635 0.2511; 0.3310 0.4979 0.4983; 0.8354 0.4166 0.2515; 0.6692 0.6661 0.2536", "N": "0.9982 0.9990 0.1862; 0.1658 0.2514 0.1845; 0.0006 0.1688 0.4351; 0.1711 0.4218 0.4370; 0.9999 0.0030 0.6862; 0.1662 0.2492 0.6874; 0.9991 0.1679 0.9381; 0.1682 0.4171 0.9358; 0.9917 0.4959 0.1908; 0.1755 0.7427 0.1930; 0.9975 0.6639 0.4361; 0.1573 0.9105 0.4304; 0.9999 0.4995 0.6873; 0.1562 0.7550 0.6825; 0.0012 0.6651 0.9413; 0.1650 0.9157 0.9410; 0.3345 0.9975 0.1850; 0.5008 0.2522 0.1877; 0.3320 0.1778 0.4292; 0.4924 0.4238 0.4370; 0.3319 0.9980 0.7009; 0.4986 0.2413 0.6819; 0.3342 0.1677 0.9393; 0.4990 0.4202 0.9537; 0.3304 0.5069 0.1943; 0.5016 0.7361 0.1960; 0.3328 0.6577 0.4284; 0.5078 0.9102 0.4319; 0.3233 0.4970 0.6636; 0.5113 0.7525 0.6785; 0.3323 0.6642 0.9497; 0.4929 0.9083 0.9355; 0.6679 0.0015 0.1968; 0.8319 0.2616 0.1901; 0.6659 0.1700 0.4372; 0.8340 0.4163 0.4254; 0.6684 0.0004 0.6874; 0.8343 0.2523 0.6846; 0.6671 0.1788 0.9319; 0.8346 0.4193 0.9372; 0.6767 0.5045 0.1964; 0.8237 0.7455 0.1909; 0.6691 0.6647 0.4251; 0.8338 0.9171 0.4393; 0.6778 0.5052 0.6793; 0.8347 0.7500 0.6861; 0.6676 0.6655 0.9374; 0.8436 0.9110 0.9321"}}, "run_times": ["one phase's search with PET-MAD, and its r²SCAN+rVV10 relaxations in our DFT code, 2 runs (96 atoms): 131 to 219 s each on 8 vCPUs (AMD EPYC).", "one phase's r²SCAN+rVV10 relaxations in our DFT code as a clamped film, with starts and steps from PET-MAD (96 atoms): 182 s on 8 vCPUs (Intel Xeon).", "r²SCAN+rVV10 relaxations and responses to fields and strains, for 1 phase, in our DFT code (96 atoms): 1,126 s on 16 vCPUs (Intel Xeon).", "the phases relaxed again in r²SCAN, in our DFT code, with steps from PET-MAD (96 atoms): 72 s on 8 vCPUs (AMD EPYC).", "r²SCAN relaxations and responses to fields and strains, for 1 phase, in our DFT code (96 atoms): 2,238 s on 16 vCPUs (Intel Xeon).", "the phases relaxed again in PBEsol, in our DFT code, with steps from PET-MAD (96 atoms): 68 s on 8 vCPUs (Intel Xeon).", "PBEsol relaxations and responses to fields and strains, for 1 phase, in our DFT code (96 atoms): 461 s on 16 vCPUs (Intel Xeon).", "the phases relaxed again in LDA, in our DFT code, with steps from PET-MAD (96 atoms): 68 s on 8 vCPUs (Intel Xeon).", "LDA relaxations and responses to fields and strains, for 1 phase, in our DFT code (96 atoms): 929 s on 16 vCPUs (Intel Xeon).", "HSE06 single points in our DFT code, with a search for lower electronic states (96 atoms): 10 s on one H100."]}